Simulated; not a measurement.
{"film": "RuSi", "face": "CsCl-type RuSi(110)", "precursor": "Ru(acac)2(CO)2", "co_reactants": ["SiCl4", "H2"], "abbreviations": {"Hacac": "acetylacetone (enol), C5H8O2", "acac": "acetylacetonate, C5H7O2"}, "about": "A calculated cycle of thermal atomic layer deposition (ALD), in growth on one face of the film itself, so it says nothing of nucleation on another material. Its values are calculated, and use a measurement only where they say so. The precursor and the process may never have been tried, and volatility wasn't calculated. * marks an adsorbed species, (g) a gas and (s) a solid. Formulas show which atoms are joined, and no multiple bonds.", "caveat": "In rev-vdW-DF2's tests of this slab with Cl, CO and an adatom, a finer k-mesh than the energies' moved an energy of adsorption by up to 0.03 eV (1.5%), a wider cell (where the site was the same) by 0.02 eV (1.1%), and more held layers by 0.04 eV (2.2%), where the percentages are of those energies' mean size. The film is taken to be this form of the crystal, though it may grow in another, or be amorphous.", "series": ["Thermal ALD on CsCl-type RuSi(110) with SiCl4 and then H2, in which the metal's precursor changes", "Thermal ALD on CsCl-type RuSi(110) from Ru(acac)2(CO)2, in which the co-reactant changes", "Thermal ALD from Ru(acac)2(CO)2 and SiCl4 and then H2, in which the film or its face changes"], "conditions": "Ru(acac)2(CO)2 at 10 Pa for 2 s, then SiCl4 at 100 Pa for 10 s, then H2 at 100 Pa for 10 s, each followed by 5 s in vacuum.", "method": {"slab": "The slab was cut from the crystal at rev-vdW-DF2's lattice (a = 2.931 Å), and is 6.3 Å thick, with its lowest 50% of atoms held and Ru and Si outermost. In rev-vdW-DF2 it had the lowest surface energy of 8 endings of 5 low-index faces that aren't polar, each in its smallest cell, at chemical potentials midway between those of the film's equilibria with its two neighbouring solids.", "dft": "Plane-wave PAW DFT in our DFT code. Each adsorbed fragment and each step was calculated alone on a slab about 11 to 14 Å wide. Learned potentials proposed poses and paths, and rev-vdW-DF2 gave the structures and the adsorbates' harmonic vibrations. r²SCAN+rVV10, optB88-vdW and RPBE are single points on those. optB88-vdW is close kin to rev-vdW-DF2, so their agreement shows little. RPBE has no dispersion, and can leave a molecule unbound on those structures, which acts as a false barrier to its landing, so its kinetics means little for bulky precursors.", "network": "The steps were listed by rule: the loss of each ligand, the scissions of small fragments, chosen transfers of H and of ligands, and the ways to volatile products. A step outside that list may be faster. A metal complex or silane that any of our cycles doses is taken only in the pose in which it lands, even where a step makes it on the face. Some have a form that is lower by 0.2 to about 2 eV, so such a step can be far too slow. A larger ligand breaks down only by the one or two routes that a rough search with the learned potential PET-MAD found easiest, and takes H in one order. That choice matters: for one Ru precursor, adding other cycles' carbon fragments cut the growth 7 to 600 times, and the precursor's own deposition thousands of times.", "rates": "Harmonic transition-state theory, on the adsorbates' own modes less a saddle's lowest, with those under 50 cm⁻¹ raised to that, and ideal gases with their full entropy. There's no tunnelling, and equivalent paths count once. Diffusion and a molecule's landing in its adsorbed state are assumed to have no barrier. An atom joins or leaves a solid, with no barrier, as a bare adatom. On a flat face a lone one usually lies well above the solid, so the last ligand may leave more easily at a real step or island. A metal atom can also do so with one of the face's O, as at a kink, and in a further run with one halogen. Either can give etching, which may or may not be real. Where DFT's layers of a compound film's own elements, or of Al or Zn, gather into islands, atoms also pass straight between those and the solids, which can speed etching as well as growth, though a step's values are a lone adatom's. Other atoms first have to leave theirs.", "simulation": "Our own mean-field rate equations, with 15 sites a nm² and nothing fitted to measurements, ran from the clean face for up to 100 cycles. Residues can go on building up for thousands, so even a growth that isn't marked as still changing may later fall, or stop. By-products never return, one with a metal, Si or B but no C or H leaves no faster than its vapour pressure in that functional allows (where it isn't also a reactant, and the calculated solids and 100 Pa of O2 can make it up; RPBE's is often many powers of ten above the others', and can give false etching), and the face keeps its structure. In a cycle, residues stay on top and block the face, and a solid that their chemical potentials favour is only noted. The precursor was also run by itself, on the steps that all its cycles on this face share, and once more with its metal's carbides, nitrides, oxides and phosphides free to grow and one atomic layer of the film within reach. Any carbon of its own can also become graphite, with no barrier, in a third such run, and in no other. In those three its own O, and its N except on a nitride, are crowded as its other fragments are. No other solid has a surface of its own, so the model can miss the growth of an oxide that ends a real window. The cycles ended sooner only where they repeated exactly, or were very slow to integrate. Any others are marked as still changing if their deposit varied by over 5% plus 0.005 atoms a nm² in the last 30, unless they swing. A swing's mean can depend on the time steps. The metal and each calculated compound of the film's two elements can grow, with no barrier to nucleation or to mixing, though a bare metal atom reaches a compound only through its pure solid, and one atomic layer of the earlier film can react in each cycle, or in the whole of a reactant's run by itself. Many windows rest on that depth. Si or B that nothing takes up stays adsorbed, so its dose limits itself by assumption. Bare foreign adatoms that are under 1e-20 a site name no solid, unless the face also holds islands of them, or bare carbon chains. A gas whose solids weren't calculated is assumed to have another halide's vapour pressure: RuCl3 takes RuI3's. In rev-vdW-DF2 at 300 °C, 37 pairs of one metal's like chlorides, bromides and iodides, of which at least one was under 100 Pa, differed by a mean 0.8 powers of ten (6% of the free energy of vaporisation), and Mo's and Rh's fluorides by up to 4.", "crowding": "A fragment's binding weakens as in DFT's layers of it, or of one with the same two or more atoms other than H, and steeply beyond the densest, which a small cell can make too sharp for a large ligand. Any other, and NH3, is raised by the layer's spreading pressure times its van der Waals footprint, and if it's volatile by at most its binding. Any attraction in DFT's layers is left out, unless single atoms gather into islands. A gas with a calculated vapour pressure counts as volatile above 1e-4 Pa, a sharp switch that can itself start or stop the growth. Only this cycle's own layers lend their curves, so another cycle on this face may crowd the same fragment differently. A molecule that may lie on top of the layer takes almost no room, so one that evaporates slowly can pile up past a layer. A metal complex's saddle is raised as its reactants are, and any other by the mean of its two sides. There are no hydrogen bonds between unlike species, so NH3 and H2O are hindered too much. In 5678 of our rev-vdW-DF2 calculations of a fragment or a saddle in a layer of another, made after this rule was chosen, the mean rise was 0.52 eV, and 0.80 eV by this rule, whose mean error was 0.50 eV (77% of the rises' mean size). 40% of those layers were of O, CO, Cl or F, and 75% on pure metals. A full layer can jam, since a step's products need their whole size in it, which can give a false lack of growth. Growth can be very sensitive to those sizes: making one residue 7% smaller cut one cycle's a hundredfold, and giving fragments that differ only in H their own sizes, in place of one, moved some onsets by over 200 K, in several functionals alike. The model also assumes that H crowds only H, that bare metal atoms crowd only each other, that a co-reactant's own O, N, halogen, Si, B, Al or Zn species crowd only each other (but for O beside a halide or oxide precursor), and that all the rest crowd each other. In DFT's layers those groups do crowd each other. The assumption stands in for a real layer's defects and for reactions on top of it, so the groups' amounts can add up to more than a real face holds. One further run has a single group. Where a layer was calculated in two cells, and its lone fragment binds more strongly in the wider one than in the narrower, that gain is left out, as is any smaller repulsion."}, "checks_against_measurements": ["This model missed our pass mark against published processes (70% of each outcome right, and temperatures within 50 K, better than guessing their median and 75% in order). So did an earlier version, whose cases guided its changes. It ran at its own doses, on flat faces, and is fitted to no case, but wasn't built blind to any. Growth counted, self-limited or not, at any temperature that the paper tried, unless one foreign solid stayed favoured. The figures are rev-vdW-DF2's. Its new cases are too few for a pass. Of 6 processes that grew the metal, it grew it in 3, but all of those are just old cases with one more dose. In 6 that grew an oxide or a nitride, it grew no metal, but nothing else either. For 7 precursors, its temperatures of decomposition were a mean 219 K from the published ones (42% of the absolute temperature; +162 K with its sign), or 120 K (23%; +40 K) if their carbon can become graphite, against 85 K for guessing their median. Many of the published ones are only upper bounds, and one is disputed. On the old cases, which are no test of the changes, it grew the metal in 19 of the 24 that did (RPBE in 4, and rev-vdW-DF2 in 2 if every adsorbate crowds every other), and wrongly in 3 of the 11 that didn't. It was off by 78 K (16%; +58 K) in 18 lowest reported temperatures of growth, against 47 K for guessing, and by 267 K (50%; +255 K) in 8 of decomposition, or 126 K (24%; +37 K) with graphite, against 86 K. Temperatures outside 50 to 650 °C count as those ends, and without graphite 9 of the 15 precursors didn't decompose below 650 °C. Most of the processes that grew the metal burn the ligands of Ru, Rh or Ir, and none confirms the model's growth from a chloride, or of a silicide or an aluminide.", "Against the tabulated enthalpies of 26 whole reactions of 12 precursors (halides, carbonyls and RuO₄), for each molecule of precursor, the mean absolute error was 1.57 eV (47% of the mean size) in rev-vdW-DF2, 1.59 (47%) in r²SCAN+rVV10, 1.94 (57%) in optB88-vdW and 1.76 (52%) in RPBE. Every one was too far uphill in every method, so the methods' spread doesn't show this error. VASP repeated three of them in all but RPBE, and was a further 0.05 to 0.36 eV uphill (2% to 13% of the error). In rev-vdW-DF2, 93 differences between them of over 0.3 eV (5.1 on average) were 15% off, and 95% had the right sign. So rev-vdW-DF2 missed our pass mark (0.5 eV and 15%). For 3 that burn two precursors' ligands, the mean absolute error was 5.53 eV (8.9% of the mean size) in rev-vdW-DF2, 4.46 (7.1%) in r²SCAN+rVV10, 5.67 (9.1%) in optB88-vdW and 4.88 (7.8%) in RPBE. So rev-vdW-DF2 missed our pass mark (the same).", "Against 15 barriers of small molecules on Ru, Rh, Ir and NiAl, derived from measurements (three are those of functionals that match molecular beams, one of them RPBE), the mean absolute error was 0.41 eV (46% of the mean size) in rev-vdW-DF2, 0.50 (55%) in r²SCAN+rVV10, 0.35 (39%) in optB88-vdW and 0.16 (18%) in RPBE. On average rev-vdW-DF2 put the 7 from the gas 0.56 eV (77%) too low, the 5 splittings on the surface 0.29 eV (31%) too low and the 3 recombinations 0.28 eV (22%) too high. In rev-vdW-DF2, 29 differences between them of over 0.2 eV (0.87 on average) were 58% off, and 86% had the right sign. So rev-vdW-DF2 missed our pass mark (0.2 eV and 25%, with differences under 50% off and 85% right in sign). RPBE met it. Trends between faces are barely tested. No measured case had a halogen, a precursor or a large ligand, or was on Mo or a silicide.", "Against 9 binding energies of H, O and small molecules on Ru, Rh and Ir, derived from measurements, the mean absolute error was 0.33 eV (29% of the mean size) in rev-vdW-DF2, 0.49 (43%) in r²SCAN+rVV10, 0.33 (29%) in optB88-vdW and 0.29 (25%) in RPBE. In rev-vdW-DF2, all of them were too strong. RPBE's error is mostly that of NH₃ and two alkanes, which it binds too weakly or not at all. In rev-vdW-DF2, 7 differences between them of over 0.2 eV (0.61 on average) were 25% off, and 100% had the right sign. So rev-vdW-DF2 missed our pass mark (0.2 eV and 25%, with differences under 50% off and 85% right in sign). Trends between faces are barely tested. No measured case had a halogen, a precursor or a large ligand, or was on Mo or a compound."], "this_network": {"fragments": 93, "steps": {"with a saddle": 131, "with no saddle on their lowest proposed path": 2, "with an estimated top": 3, "dropped, since a fragment of theirs falls apart by itself": 1, "left out for want of a value": 1}, "layers": 17, "left_out": ["Ru(acac)2(CO)2* + H* → Ru(acac)(CO)2* + Hacac*"]}, "how_steps_are_given": "Each functional's list is the reaction energy and the barrier (electronic, in eV), and log10 of the rate constant per second at 200, 300 and 400 °C. All are for the bare face, and count from reactants that lie apart, so crowding changes them. A rate is the constant times each reactant's coverage, and a landing's is for one site at its dose's pressure. The bonds and the prefactor are rev-vdW-DF2's, and the prefactor goes with the electronic barrier at 300 °C. The lists of fastest steps rank only scissions, chosen transfers and desorption, and not additions or most other reverse steps, which may be faster.", "cycle": {"simulation": "rev-vdW-DF2's at 400 °C", "outcome": "self-limited growth", "its last cycle's balance for each Ru atom, to two figures, without traces but with side reactions, which an endless supply of gas can make huge": "Ru(acac)2(CO)2(g) + 5.4 SiCl4(g) + 13 H2(g) → 0.17 Ru2Si3(s) + 0.66 RuSi(s) + 0.053 CH3CHO(g) + 4.2 SiCl2(g) + 4.6 C2H4(g) + 0.11 C2H2(g) + 2.3 CO(g) + 0.18 CH4(g) + 13 HCl(g) + 3.6 H2O(g)", "route": "One closed route along that cycle's net flows, for one unit of RuSi. Others run beside it, so its net reaction needn't be the balance.", "net": {"reaction": "Ru(acac)2(CO)2(g) + SiCl4(g) + 9 H2(g) → RuSi(s) + 5 C2H4(g) + 2 CO(g) + 4 HCl(g) + 4 H2O(g)", "electronic energy, and free energy at 200, 300 and 400 °C with each gas at 1 bar, in eV": {"rev-vdW-DF2": [4.63, 1.38, 0.56, -0.23], "r²SCAN+rVV10": [4.84, 1.59, 0.77, -0.02], "optB88-vdW": [5.17, 1.91, 1.09, 0.31], "RPBE": [2.64, -0.61, -1.43, -2.22]}, "agreement": "The functionals disagree on the sign at 300 °C, where they differ by up to 2.52 eV, or 262% of its mean size.", "by_other_methods": {"about": "Enthalpy at 298 K, partly from measurement. The gases and the solid's free atoms are in each method, in Gaussians, with rev-vdW-DF2's vibrations. The atoms condense by their elements' measured enthalpies of sublimation (CRC Handbook, 2000), and a compound forms from its elements in rev-vdW-DF2. It has no spin–orbit coupling, whose lowering of a heavy atom would put deposition further downhill. No rate or simulation uses it. Against the tabulated enthalpies of 12 reductions of gaseous halides and oxides by H₂, the mean absolute error was 0.46 eV (20% of the mean size) in ωB97M-V, 0.55 (23%) in ωB97M(2) and 0.35 (15%) in CCSD(T). So ωB97M-V missed our pass mark (0.5 eV and 15%). On the 26 reactions by which the slabs' methods were checked, the mean absolute error was 0.72 eV (21% of the mean size) in ωB97M-V, 0.85 (25%) in ωB97M(2) and 0.32 (9.4%) in CCSD(T). On the 3 that burn ligands, the mean absolute error was 1.68 eV (2.7% of the mean size) in ωB97M-V, 1.68 (2.7%) in ωB97M(2) and 0.32 (2.1%) in CCSD(T) (on the 1 that gave a value). No scored case had Rh or Ir.", "enthalpy_at_25_°C_eV": {"CCSD(T)": 3.19, "ωB97M-V": 3.3, "ωB97M(2)": 3.98}}}, "doses": [{"dose": "Ru(acac)2(CO)2", "sum": "Ru2Si3(s) + Ru(acac)2(CO)2(g) → 3 RuSi(s) + 2 CO(g) + 7 H2(g) + 5 C2* + 4 O*", "steps": [{"step": "Ru(acac)2(CO)2(g) → Ru(acac)2(CO)2*", "rev-vdW-DF2": [-1.09, 0.0, 3.6, 3.6, 2.7], "r²SCAN+rVV10": [-1.26, 0.0, 3.6, 3.6, 3.6], "optB88-vdW": [-1.13, 0.0, 3.6, 3.6, 3.0], "RPBE": [1.85, 1.85, -25.3, -21.8, -19.3]}, {"step": "Ru(acac)2(CO)2* → Ru(acac)2(CO)* + CO*", "rev-vdW-DF2": [-1.33, 0.41, 9.3, 10.1, 10.6], "r²SCAN+rVV10": [-1.46, 0.31, 10.3, 11.0, 11.4], "optB88-vdW": [-1.29, 0.35, 9.9, 10.6, 11.1], "RPBE": [-1.51, 0.19, 11.6, 12.0, 12.3], "log10_prefactor": 13.7}, {"step": "Ru(acac)2(CO)* → Ru(acac)(CO)* + acac*", "rev-vdW-DF2": [-0.33, 0.38, 9.0, 9.6, 10.1], "r²SCAN+rVV10": [-0.29, 0.51, 7.6, 8.5, 9.1], "optB88-vdW": [-0.29, 0.32, 9.6, 10.1, 10.5], "RPBE": [-0.09, 0.47, 8.1, 8.8, 9.4], "log10_prefactor": 13.0}, {"step": "Ru(acac)(CO)* → Ru(acac)* + CO*", "rev-vdW-DF2": [0.49, 0.9, 4.2, 5.9, 7.0], "r²SCAN+rVV10": [0.55, 1.03, 2.8, 4.7, 6.1], "optB88-vdW": [0.45, 0.81, 5.1, 6.7, 7.7], "RPBE": [-0.34, 0.42, 9.2, 10.1, 10.6], "log10_prefactor": 13.7}, {"step": "Ru(acac)* → Ru(CH3C(O)CC(CH3)O)* + H*", "rev-vdW-DF2": [0.1, 0.99, 3.3, 4.8, 5.9], "r²SCAN+rVV10": [0.12, 1.11, 2.1, 3.8, 5.1], "optB88-vdW": [0.28, 1.03, 2.8, 4.4, 5.6], "RPBE": [0.83, 1.64, -3.6, -0.9, 1.1], "log10_prefactor": 13.5}, {"step": "Ru(CH3C(O)CC(CH3)O)* → Ru* + CH3C(O)CC(CH3)O*", "rev-vdW-DF2": [0.54, 5.3, 6.6, 7.5], "r²SCAN+rVV10": [0.51, 0.7, 4.9, 6.2, 7.1], "optB88-vdW": [0.28, 0.36, 8.4, 9.1, 9.6], "RPBE": [0.32, 0.63, 5.6, 6.8, 7.6], "log10_prefactor": 12.3}, {"step": "acac* → CH3C(O)CC(CH3)O* + H*", "rev-vdW-DF2": [-0.08, 0.59, 8.6, 9.5, 10.1], "r²SCAN+rVV10": [0.0, 0.64, 8.0, 9.0, 9.7], "optB88-vdW": [-0.17, 0.62, 8.2, 9.2, 9.9], "RPBE": [-0.27, 0.44, 10.2, 10.8, 11.3], "log10_prefactor": 14.7}, {"step": "CH3C(O)CC(CH3)O* → CH3CCC(CH3)O* + O*", "times": "2", "rev-vdW-DF2": [-0.03, 1.03, 2.1, 3.8, 5.1], "r²SCAN+rVV10": [-0.16, 0.92, 3.2, 4.8, 5.9], "optB88-vdW": [0.05, 1.18, 0.5, 2.5, 4.0], "RPBE": [0.46, 1.62, -4.2, -1.3, 0.7], "log10_prefactor": 12.9}, {"step": "CH3CCC(CH3)O* → CH3C(O)CCCH2* + H*", "times": "2", "rev-vdW-DF2": [0.38, 0.73, 6.2, 7.3, 8.1], "r²SCAN+rVV10": [0.28, 0.63, 7.2, 8.2, 8.9], "optB88-vdW": [0.54, 0.92, 4.2, 5.7, 6.8], "RPBE": [0.58, 0.93, 4.1, 5.6, 6.7], "log10_prefactor": 13.8}, {"step": "CH3C(O)CCCH2* → CH3CCCCH2* + O*", "times": "2", "rev-vdW-DF2": [0.41, 1.15, 1.4, 3.5, 4.9], "r²SCAN+rVV10": [0.35, 1.17, 1.2, 3.3, 4.8], "optB88-vdW": [0.39, 1.1, 2.0, 4.0, 5.4], "RPBE": [0.72, 0.8, 3.0, 4.5], "log10_prefactor": 13.6}, {"step": "CH3CCCCH2* → CH2CCCCH2* + H*", "times": "2", "rev-vdW-DF2": [0.32, 0.78, 5.7, 6.9, 7.8], "r²SCAN+rVV10": [0.28, 0.78, 5.7, 6.9, 7.8], "optB88-vdW": [0.38, 0.89, 4.5, 6.0, 7.0], "RPBE": [0.49, 0.94, 4.0, 5.5, 6.6], "log10_prefactor": 13.8}, {"step": "CH2CCCCH2* → CH2CC* + CH2C*", "times": "2", "rev-vdW-DF2": [-0.22, 0.8, 5.4, 6.8, 7.9], "r²SCAN+rVV10": [-0.19, 0.91, 4.2, 5.9, 7.0], "optB88-vdW": [-0.29, 0.74, 6.0, 7.4, 8.3], "RPBE": [-0.34, 0.67, 6.8, 8.0, 8.9], "log10_prefactor": 13.9}, {"step": "CH2CC* → CH2C* + C*", "times": "2", "rev-vdW-DF2": [0.08, 1.48, -3.0, -0.3, 1.6], "r²SCAN+rVV10": [-0.04, 1.4, -2.2, 0.3, 2.1], "optB88-vdW": [0.13, 1.59, -4.2, -1.3, 0.7], "RPBE": [0.53, 1.86, -7.1, -3.7, -1.3], "log10_prefactor": 12.6}, {"step": "CH2C* → CHC* + H*", "times": "4", "rev-vdW-DF2": [0.85, 1.44, -0.5, 2.0, 3.7], "r²SCAN+rVV10": [0.84, 1.44, -0.5, 2.0, 3.7], "optB88-vdW": [0.92, 1.54, -1.6, 1.1, 2.9], "RPBE": [0.91, 1.51, -1.3, 1.3, 3.2], "log10_prefactor": 14.6}, {"step": "CHC* → C2* + H*", "times": "4", "rev-vdW-DF2": [0.86, 1.57, -2.7, 0.1, 2.0], "r²SCAN+rVV10": [0.96, 1.71, -4.2, -1.2, 0.9], "optB88-vdW": [0.74, 1.4, -0.9, 1.5, 3.2], "RPBE": [0.86, 1.6, -3.0, -0.2, 1.7], "log10_prefactor": 13.8}, {"step": "CO* → CO(g)", "times": "2", "rev-vdW-DF2": [1.77, 1.77, -2.3, 0.8, 3.0], "r²SCAN+rVV10": [1.87, 1.87, -3.4, -0.1, 2.2], "optB88-vdW": [1.72, 1.72, -1.7, 1.3, 3.4], "RPBE": [1.4, 1.4, 1.7, 4.1, 5.7], "log10_prefactor": 16.4}, {"step": "2 C* → C2*", "note": "Its top isn't a converged saddle, but is held where a learned potential's was.", "rev-vdW-DF2": [-0.04, 0.5, 2.7, 4.3], "r²SCAN+rVV10": [0.17, 1.46, -2.1, 0.6, 2.5], "optB88-vdW": [-0.14, 1.2, 0.7, 2.9, 4.4], "RPBE": [-0.55, 1.02, 2.6, 4.4, 5.7], "log10_prefactor": 13.4}, {"step": "2 H* → H2*", "times": "7", "rev-vdW-DF2": [0.1, 0.2, 10.9, 11.2, 11.5], "r²SCAN+rVV10": [0.07, 0.17, 11.2, 11.5, 11.7], "optB88-vdW": [0.12, 0.24, 10.4, 10.8, 11.2], "RPBE": [0.05, 0.16, 11.3, 11.6, 11.8], "log10_prefactor": 12.9}, {"step": "H2* → H2(g)", "times": "7", "rev-vdW-DF2": [0.35, 0.35, 11.5, 12.1, 12.4], "r²SCAN+rVV10": [0.48, 0.48, 10.1, 10.9, 11.4], "optB88-vdW": [0.26, 0.26, 12.5, 12.8, 13.1], "RPBE": [0.13, 0.13, 13.0, 13.1, 13.1], "log10_prefactor": 15.1}, {"step": "Ru* → Ru(s)", "reaction_energy_eV": {"rev-vdW-DF2": -1.86, "r²SCAN+rVV10": -1.65, "optB88-vdW": -1.77, "RPBE": -1.63}}, {"step": "Ru2Si3(s) → 2 RuSi(s) + Si*", "times": "3/2", "reaction_energy_eV": {"rev-vdW-DF2": 0.74, "r²SCAN+rVV10": 0.75, "optB88-vdW": 0.87, "RPBE": 0.83}}, {"step": "2/3 Ru(s) + Si* → 1/3 Ru2Si3(s)", "times": "3/2", "reaction_energy_eV": {"rev-vdW-DF2": -1.12, "r²SCAN+rVV10": -1.31, "optB88-vdW": -1.09, "RPBE": -1.26}}]}, {"dose": "SiCl4", "sum": "SiCl4(g) → SiCl3* + Cl*", "steps": [{"step": "SiCl4(g) → SiCl4*", "rev-vdW-DF2": [-0.42, 0.0, 4.8, 4.8, 4.7], "r²SCAN+rVV10": [-0.52, 0.0, 4.8, 4.8, 4.7], "optB88-vdW": [-0.51, 0.0, 4.8, 4.8, 4.7], "RPBE": [0.4, 0.4, -2.8, -1.8, -1.0]}, {"step": "SiCl4* → SiCl3* + Cl*", "note": "Its top is the highest of several saddles.", "rev-vdW-DF2": [-1.08, 0.64, 5.7, 6.9, 7.7], "r²SCAN+rVV10": [-1.01, 0.72, 4.8, 6.1, 7.1], "optB88-vdW": [-0.97, 0.72, 4.8, 6.1, 7.0], "RPBE": [-0.61, 1.11, 0.7, 2.7, 4.1], "log10_prefactor": 12.5}]}, {"dose": "H2", "sum": "2 RuSi(s) + SiCl3* + 16 H2(g) + 5 C2* + Cl* + 4 O* → Ru2Si3(s) + 5 C2H4(g) + 4 HCl(g) + 4 H2O(g)", "steps": [{"step": "SiCl3* → SiCl2* + Cl*", "rev-vdW-DF2": [0.38, 0.8, 4.7, 6.2, 7.2], "r²SCAN+rVV10": [0.47, 0.9, 3.7, 5.3, 6.5], "optB88-vdW": [0.44, 0.8, 4.7, 6.2, 7.3], "RPBE": [0.43, 0.81, 4.7, 6.2, 7.2], "log10_prefactor": 13.2}, {"step": "SiCl2* → SiCl* + Cl*", "rev-vdW-DF2": [0.42, 0.55, 6.7, 7.8, 8.5], "r²SCAN+rVV10": [0.42, 0.59, 6.4, 7.5, 8.2], "optB88-vdW": [0.49, 0.58, 6.4, 7.5, 8.2], "RPBE": [0.52, 5.6, 6.9, 7.7], "log10_prefactor": 12.6}, {"step": "H2(g) → H2*", "times": "16", "rev-vdW-DF2": [-0.35, 0.0, 5.8, 5.7, 5.7], "r²SCAN+rVV10": [-0.48, 0.0, 5.8, 5.7, 5.7], "optB88-vdW": [-0.26, 0.0, 5.8, 5.7, 5.7], "RPBE": [-0.13, 0.0, 4.9, 4.8, 4.8]}, {"step": "SiCl* → Cl* + Si*", "rev-vdW-DF2": [0.71, 0.82, 3.9, 5.4, 6.5], "r²SCAN+rVV10": [0.86, 0.99, 2.1, 4.0, 5.2], "optB88-vdW": [0.72, 0.79, 4.2, 5.7, 6.7], "RPBE": [1.0, 1.05, 1.4, 3.4, 4.7], "log10_prefactor": 12.6}, {"step": "H2* → 2 H*", "times": "16", "rev-vdW-DF2": [-0.1, 0.09, 12.7, 12.8, 12.8], "r²SCAN+rVV10": [-0.07, 0.09, 12.7, 12.8, 12.8], "optB88-vdW": [-0.12, 0.12, 12.4, 12.5, 12.6], "RPBE": [-0.05, 0.1, 12.6, 12.7, 12.8], "log10_prefactor": 13.6}, {"step": "C2* + H* → CHC*", "times": "5", "rev-vdW-DF2": [-0.86, 0.71, 5.2, 6.5, 7.4], "r²SCAN+rVV10": [-0.96, 0.75, 4.8, 6.1, 7.1], "optB88-vdW": [-0.74, 0.66, 5.7, 6.9, 7.7], "RPBE": [-0.86, 0.74, 4.8, 6.2, 7.1], "log10_prefactor": 12.7}, {"step": "CHC* + H* → CH2C*", "times": "5", "rev-vdW-DF2": [-0.85, 0.59, 6.3, 7.4, 8.2], "r²SCAN+rVV10": [-0.84, 0.6, 6.2, 7.3, 8.1], "optB88-vdW": [-0.92, 0.62, 5.9, 7.1, 7.9], "RPBE": [-0.91, 0.6, 6.2, 7.3, 8.1], "log10_prefactor": 12.6}, {"step": "CH2C* + H* → CH2CH*", "times": "5", "rev-vdW-DF2": [-0.04, 0.21, 10.4, 10.8, 11.1], "r²SCAN+rVV10": [-0.1, 0.21, 10.5, 10.9, 11.1], "optB88-vdW": [-0.03, 0.25, 10.0, 10.4, 10.8], "RPBE": [-0.08, 0.21, 10.4, 10.8, 11.1], "log10_prefactor": 12.7}, {"step": "CH2CH* + H* → C2H4*", "times": "5", "rev-vdW-DF2": [-0.3, 0.6, 6.5, 7.6, 8.5], "r²SCAN+rVV10": [-0.23, 0.73, 5.0, 6.5, 7.5], "optB88-vdW": [-0.39, 0.62, 6.3, 7.5, 8.3], "RPBE": [-0.57, 0.48, 7.8, 8.7, 9.4], "log10_prefactor": 12.9}, {"step": "C2H4* → C2H4(g)", "times": "5", "rev-vdW-DF2": [0.98, 0.98, 6.7, 8.3, 9.5], "r²SCAN+rVV10": [1.08, 1.08, 5.6, 7.4, 8.7], "optB88-vdW": [0.92, 0.92, 7.3, 8.8, 9.9], "RPBE": [0.29, 0.29, 13.0, 13.1, 13.1], "log10_prefactor": 17.0}, {"step": "Cl* + H* → HCl*", "times": "4", "rev-vdW-DF2": [0.74, 0.8, 4.9, 6.3, 7.3], "r²SCAN+rVV10": [0.75, 0.88, 4.0, 5.6, 6.6], "optB88-vdW": [0.72, 0.8, 4.8, 6.2, 7.2], "RPBE": [0.59, 0.74, 5.5, 6.8, 7.7], "log10_prefactor": 13.3}, {"step": "HCl* → HCl(g)", "times": "4", "rev-vdW-DF2": [0.25, 0.25, 11.9, 12.2, 12.4], "r²SCAN+rVV10": [0.33, 0.33, 11.1, 11.6, 11.9], "optB88-vdW": [0.25, 0.25, 11.9, 12.2, 12.4], "RPBE": [-0.18, 0.0, 13.0, 13.1, 13.1], "log10_prefactor": 14.5}, {"step": "H* + O* → OH*", "times": "8", "rev-vdW-DF2": [0.05, 1.22, 0.3, 2.6, 4.1], "r²SCAN+rVV10": [0.17, 1.32, -0.7, 1.7, 3.4], "optB88-vdW": [-0.07, 1.26, -0.1, 2.2, 3.8], "RPBE": [-0.31, 0.5, 2.7, 4.2], "log10_prefactor": 13.3}, {"step": "2 OH* → H2O* + O*", "times": "4", "rev-vdW-DF2": [0.14, 0.44, 7.5, 8.1, 8.6], "r²SCAN+rVV10": [-0.05, 0.35, 8.4, 8.9, 9.2], "optB88-vdW": [0.41, 0.69, 4.9, 6.0, 6.7], "RPBE": [0.48, 0.83, 3.3, 4.7, 5.7], "log10_prefactor": 12.0}, {"step": "H2O* → H2O(g)", "times": "4", "rev-vdW-DF2": [0.44, 0.44, 10.8, 11.4, 11.8], "r²SCAN+rVV10": [0.56, 0.56, 9.5, 10.3, 10.9], "optB88-vdW": [0.43, 0.43, 10.9, 11.5, 11.9], "RPBE": [0.06, 0.06, 13.0, 13.1, 13.1], "log10_prefactor": 15.3}, {"step": "2 RuSi(s) + Si* → Ru2Si3(s)", "reaction_energy_eV": {"rev-vdW-DF2": -0.74, "r²SCAN+rVV10": -0.75, "optB88-vdW": -0.87, "RPBE": -0.83}}]}]}, "competing_reactions": {"fastest_steps_of_each_reactant_and_ligand": {"Ru(acac)2(CO)2*": [{"step": "Ru(acac)2(CO)2* → Ru(acac)2(CO)2(g)", "rev-vdW-DF2": [1.09, 1.09, 10.6, 12.6, 13.1], "r²SCAN+rVV10": [1.26, 1.26, 8.7, 11.1, 12.6], "optB88-vdW": [1.13, 1.13, 10.2, 12.3, 13.1], "RPBE": [-1.85, 0.0, 13.0, 13.1, 13.1], "log10_prefactor": 22.2}, {"step": "Ru(acac)2(CO)2* → Ru(acac)2(CO)* + CO*", "values": "as above"}, {"step": "Ru(acac)2(CO)2* → Ru(acac)(CO)2* + acac*", "note": "Its top is the highest of several saddles.", "rev-vdW-DF2": [-1.58, 0.88, 5.0, 6.6, 7.7], "r²SCAN+rVV10": [-1.62, 0.71, 6.9, 8.1, 9.0], "optB88-vdW": [-1.49, 0.87, 5.1, 6.7, 7.8], "RPBE": [-1.36, 0.87, 5.2, 6.7, 7.8], "log10_prefactor": 14.4}], "SiCl4*": [{"step": "SiCl4* → SiCl4(g)", "rev-vdW-DF2": [0.42, 0.42, 11.8, 12.4, 12.8], "r²SCAN+rVV10": [0.52, 0.52, 10.7, 11.4, 11.9], "optB88-vdW": [0.51, 0.51, 10.8, 11.6, 12.1], "RPBE": [-0.4, 0.0, 13.0, 13.1, 13.1], "log10_prefactor": 16.0}, {"step": "SiCl4* → SiCl3* + Cl*", "values": "as above"}], "H2*": [{"step": "H2* → 2 H*", "values": "as above"}, {"step": "H2* → H2(g)", "values": "as above"}], "acac*": [{"step": "acac* → CH3C(O)CC(CH3)O* + H*", "values": "as above"}], "CO*": [{"step": "CO* → CO(g)", "values": "as above"}, {"step": "CO* → C* + O*", "rev-vdW-DF2": [0.97, 2.82, -17.4, -12.3, -8.6], "r²SCAN+rVV10": [0.8, 2.87, -17.9, -12.6, -9.0], "optB88-vdW": [0.95, 2.78, -16.9, -11.9, -8.3], "RPBE": [1.68, 3.33, -22.9, -16.8, -12.5], "log10_prefactor": 12.5}]}, "the_precursor_alone": {"about": "One dose and purge of the precursor on the clean face at 400 °C, in rev-vdW-DF2's simulation.", "gases_given_off_less_taken_up_per_nm2": {"H2(g)": 3.0, "CO(g)": 0.92, "Ru(acac)2(CO)2(g)": -0.44, "C2H2(g)": 0.033, "CH3CHO(g)": 0.03}, "left_on_each_nm2": {"C2*": 1.9, "O*": 1.7, "C*": 0.39}, "one_of_its_routes": "3 RuSi(s) + Ru(acac)2(CO)2(g) → Ru4Si3(s) + 2 CO(g) + 7 H2(g) + 5 C2* + 4 O*", "steps": [{"step": "Ru(acac)2(CO)2(g) → Ru(acac)2(CO)2*", "values": "as above"}, {"step": "Ru(acac)2(CO)2* → Ru(acac)2(CO)* + CO*", "values": "as above"}, {"step": "Ru(acac)2(CO)* → Ru(acac)(CO)* + acac*", "values": "as above"}, {"step": "Ru(acac)(CO)* → Ru(acac)* + CO*", "values": "as above"}, {"step": "Ru(acac)* → Ru(CH3C(O)CC(CH3)O)* + H*", "values": "as above"}, {"step": "Ru(CH3C(O)CC(CH3)O)* → Ru* + CH3C(O)CC(CH3)O*", "values": "as above"}, {"step": "acac* → CH3C(O)CC(CH3)O* + H*", "values": "as above"}, {"step": "CH3C(O)CC(CH3)O* → CH3CCC(CH3)O* + O*", "times": "2", "values": "as above"}, {"step": "CH3CCC(CH3)O* → CH3C(O)CCCH2* + H*", "times": "2", "values": "as above"}, {"step": "CH3C(O)CCCH2* → CH3CCCCH2* + O*", "times": "2", "values": "as above"}, {"step": "CH3CCCCH2* → CH2CCCCH2* + H*", "times": "2", "values": "as above"}, {"step": "CH2CCCCH2* → CH2CC* + CH2C*", "times": "2", "values": "as above"}, {"step": "CH2CC* → CH2C* + C*", "times": "2", "values": "as above"}, {"step": "CH2C* → CHC* + H*", "times": "4", "values": "as above"}, {"step": "CHC* → C2* + H*", "times": "4", "values": "as above"}, {"step": "CO* → CO(g)", "times": "2", "values": "as above"}, {"step": "2 C* → C2*", "values": "as above"}, {"step": "2 H* → H2*", "times": "7", "values": "as above"}, {"step": "H2* → H2(g)", "times": "7", "values": "as above"}, {"step": "Ru* → Ru(s)", "values": "as above"}, {"step": "4 RuSi(s) → Ru4Si3(s) + Si*", "times": "3/4", "reaction_energy_eV": {"rev-vdW-DF2": 1.35, "r²SCAN+rVV10": 1.62, "optB88-vdW": 1.16, "RPBE": 1.5}}, {"step": "4/3 Ru(s) + Si* → 1/3 Ru4Si3(s)", "times": "3/4", "reaction_energy_eV": {"rev-vdW-DF2": -1.29, "r²SCAN+rVV10": -1.57, "RPBE": -1.47}}]}, "by_thermodynamics": {"about": "Each reactant's most favourable overall reaction by itself or with the film, whatever its rate, among the calculated solids and this network's gases, by rev-vdW-DF2's free energy at 300 °C.", "Ru(acac)2(CO)2": {"reaction": "3 RuSi(s) + Ru(acac)2(CO)2(g) → 3 SiO2(s) + 4 Ru(s) + 17/2 C(s) + 7/2 CH4(g)", "electronic energy, and free energy at 200, 300 and 400 °C with each gas at 1 bar, in eV": {"rev-vdW-DF2": [-14.03, -14.71, -14.82, -14.9], "r²SCAN+rVV10": [-14.94, -15.63, -15.73, -15.82], "optB88-vdW": [-15.09, -15.77, -15.88, -15.97], "RPBE": [-11.25, -11.94, -12.04, -12.13]}, "agreement": "The functionals agree on the sign at 300 °C, where they differ by up to 3.84 eV, or 26% of its mean size."}, "SiCl4": "none", "H2": "none"}, "decomposition_in_the_gas": {"method": "Single points in Gaussian bases in our DFT code, on PBE0-D3(BJ) structures, for the single steps that a search with the learned potential OrbMol-v2 found likeliest. Saddles have transition-state theory's rates, and bonds that break without one a ceiling, from rejoining at every collision. The rates are for 10 Pa of the vapour in 100 Pa of N2, and are forward ones alone, so less is lost where the products rejoin. Surfaces, chains and routes of several steps aren't counted, and can be far faster. Against 5 measured rates of silanes' and aluminium alkyls' eliminations at high pressure, the rates were off by a mean factor of 18.1 in ωB97M-V, 19.8 in PBE0-D3(BJ) and 86.0 in r²SCAN-D4. As free-energy barriers, in ωB97M-V, 8 differences between them of over 0.2 eV (0.68 on average) were 29% off, and 100% had the right sign. So ωB97M-V missed our pass mark (tenfold, with differences under 50% off and 85% right in sign). No transition metal's rate was checked, nor the slowing at low pressure. These rates aren't in the simulation.", "Ru(acac)2(CO)2": {"fastest_at_400_°C": "Ru(acac)2(CO)2 → Ru(acac)2(CO) + CO", "log10 of a ceiling on the calculated channels' forward rate per second at 200, 300 and 400 °C": {"ωB97M-V": [0.8, 3.8, 5.8], "PBE0-D3(BJ)": [-1.2, 2.2, 4.5], "r²SCAN-D4": [-3.8, 0.0, 2.6], "ωB97M(2)": [-1.1, 2.2, 4.6], "CCSD(T)": [-0.4, 2.8, 5.1]}}, "SiCl4": {"fastest_at_400_°C": "SiCl4 → SiCl3 + Cl", "log10 of a ceiling on the calculated channels' forward rate per second at 200, 300 and 400 °C": {"ωB97M-V": [-33.7, -25.2, -19.3], "PBE0-D3(BJ)": [-31.8, -23.6, -18.0], "r²SCAN-D4": [-31.6, -23.5, -17.9], "ωB97M(2)": [-33.3, -24.9, -19.1], "CCSD(T)": [-32.7, -24.4, -18.6]}}, "H2": {"fastest_at_400_°C": "H2 → 2 H", "log10 of a ceiling on the calculated channels' forward rate per second at 200, 300 and 400 °C": {"ωB97M-V": [-39.8, -31.6, -25.8], "PBE0-D3(BJ)": [-38.0, -30.1, -24.5], "r²SCAN-D4": [-39.4, -31.3, -25.6], "ωB97M(2)": [-39.8, -31.6, -25.8], "CCSD(T)": [-40.2, -31.9, -26.1]}}}}, "simulated_growth": {"about": "Simulated every 25 °C. Growth is the metal's atoms a nm² in the last cycle, and counts from 0.15. It's unlimited, as in chemical vapour deposition, if it's over 30 or if a dose of the precursor by itself still deposits over a quarter as much after 200 to 1,900 s of it, on the shared steps, which lack any traps or routes that this cycle's add. That deposit may then still be changing, by tenfold or more. What one reactant deposits otherwise is named at about that share, and etching is a net loss of the metal. Such rates assume an endless supply of gas. Self-limited growth needn't be saturated, since the cycle may clear the residues that stop a reactant by itself. A window is where growth is self-limited, the metal's share of the deposit is within 9 at.% of the film's, the precursor doesn't go on depositing with its residues, and no foreign solid is named. One is named only if it's favoured at the end of every dose (in unlimited growth, of the precursor's), among the elements and the incomplete set of compounds, nearly all binary, that were calculated. The face also has to hold over one atom a nm² of each of its foreign elements, even if only in whole ligands, so a solid may be favoured within a window too. Of several, the one that gains most for each of its atoms is named, though another may be more stable. All four functionals put every checked deposition from a halide, a carbonyl or RuO4 too far uphill, by about half of its enthalpy's mean size, so a lack of growth, or etching, may be false even where they agree.", "doubt": "At 400 and 475 °C in rev-vdW-DF2; 475 and 625 °C in r²SCAN+rVV10 the deposit's ratio of Si to Ru is over an eighth off 1, so some or all of it is another silicide or the metal, though it counts as RuSi. The precursor's carbon has no sink in the model's main runs, so any that stays shuts the face, and limits the growth by assumption. A lack of deposition by the precursor alone, or a window's upper end, is therefore no sign that it's stable. In the other limit, if its carbon can also become graphite with no barrier, which may be too easy, the precursor alone still stops up to 650 °C in rev-vdW-DF2. Other residues, or fragments that don't reach bare C, can still shut the face, so that is no sign of stability either. Near or below the simulated amounts of O*, DFT's layers rebuild the face or react, so their saturation is unsure, and a real face may go on reacting.", "rev-vdW-DF2": {"outcomes": {"50 to 250 °C": "no growth of RuSi, with solid SiO2 favoured", "275 to 375 °C": "self-limited growth, off the film's composition, with solid SiO2 favoured", "400 to 475 °C": "self-limited growth", "500 to 650 °C": "self-limited growth, off the film's composition"}, "°C": [100, 150, 200, 250, 300, 350, 400], "Ru in a cycle": [0, 0, 0.012, 0.12, 0.41, 0.47, 0.39], "Si in a cycle": [0, 0, 0.018, 0.18, 0.61, 0.7, 0.46], "Ru from the precursor alone, with no sink for its carbon": [0.0066, 0, 0, 0, 0, 0, 0], "Ru from the precursor alone, if its residues can form solids, and its carbon graphite, with no barrier": [0.0066, 0, 0, 0, 0.01, 0, 0], "still_changing_in_the_last_cycle": "100 °C", "earlier_cycles_that_did_grow_where_the_last_doesn't,_if_ten_or_more": {"250 °C": 10}, "C left in broken ligands by its first dose": [4.3, 7.6, 6.7, 8.3, 7.7, 5.7, 4.3], "at_250_°C_where_the_cycles_give_no_growth": {"left_on_each_nm2": {"Si*": 11, "O*": 11}, "most_limiting_step": "H* + O* → OH*, in the dose and purge of H2. Its barrier on the bare face is 1.22 eV. Made ten times faster both ways, it raises the growth a few cycles later from 0.12 to 0.4, the most of 33 tried that pile up no residue. Over the last 20 of 200 more cycles the mean growth is 0.41 with that haste, and 0.12 without."}}, "r²SCAN+rVV10": {"outcomes": {"50 to 275 °C": "no growth of RuSi, with solid SiO2 favoured", "300 to 450 °C": "self-limited growth, off the film's composition, with solid SiO2 favoured", "475 to 625 °C": "self-limited growth", "650 °C": "self-limited growth, off the film's composition"}, "°C": [100, 150, 200, 250, 300, 350, 400], "Ru in a cycle": [0.0072, 0, 0, 0.038, 0.22, 0.45, 0.5], "Si in a cycle": [0.0074, 0, 0, 0.057, 0.33, 0.68, 0.74], "Ru from the precursor alone, with no sink for its carbon": [0, 0, 0, 0, 0, 0, 0], "Ru from the precursor alone, if its residues can form solids, and its carbon graphite, with no barrier": [0, 0, 0, 0, 0.023, 0, 0], "still_changing_in_the_last_cycle": "200 °C", "C left in broken ligands by its first dose": [4.6, 5.6, 8.5, 9.0, 8.8, 7.6, 6.2], "at_275_°C_where_the_cycles_give_no_growth": {"left_on_each_nm2": {"O*": 11, "Si*": 11, "SiCl*": 0.13}, "most_limiting_step": "H* + O* → OH*, in the dose and purge of H2. Its barrier on the bare face is 1.32 eV. Made ten times faster both ways, it raises the growth a few cycles later from 0.1 to 0.3, the most of 32 tried that pile up no residue. Over the last 20 of 200 more cycles the mean growth is 0.3 with that haste, and 0.1 without."}}, "optB88-vdW": {"outcomes": {"50 to 375 °C": "no growth of RuSi, with solid SiO2 favoured", "400 to 425 °C": "self-limited growth, with solid SiO2 favoured", "450 to 475 °C": "self-limited growth, off the film's composition, with solid SiO2 favoured", "500 to 650 °C": "self-limited growth, off the film's composition"}, "°C": [100, 150, 200, 250, 300, 350, 400], "Ru in a cycle": [0.0086, 0, 0, 0, 0.014, 0.064, 0.17], "Si in a cycle": [0.028, 0, 0, 0, 0.021, 0.095, 0.19], "Ru from the precursor alone, with no sink for its carbon": [0, 0, 0, 0, 0, 0, 0], "Ru from the precursor alone, if its residues can form solids, and its carbon graphite, with no barrier": [0, 0, 0.0089, 0, 0.0069, 0.013, 0], "still_changing_in_the_last_cycle": "125 °C", "C left in broken ligands by its first dose": [7.2, 7.5, 8.2, 9.0, 9.0, 8.1, 6.5], "at_375_°C_where_the_cycles_give_no_growth": {"left_on_each_nm2": {"O*": 11, "Si*": 1.9}, "most_limiting_step": "2 OH* → H2O* + O*, in the dose and purge of H2. Its barrier on the bare face is 0.69 eV. Made ten times faster both ways, it raises the growth a few cycles later from 0.11 to 0.27, the most of 48 tried that pile up no residue. Over the last 20 of 200 more cycles the mean growth is 0.27 with that haste, and 0.11 without."}}, "RPBE": {"outcomes": {"50 to 650 °C": "no growth of RuSi"}, "°C": [100, 150, 200, 250, 300, 350, 400], "Ru in a cycle": [0, 0, 0, 0, 0, 0, 0], "Si in a cycle": [0, 0, 0, 0, 0, 0, 0], "Ru from the precursor alone, with no sink for its carbon": [0, 0, 0, 0, 0, 0, 0], "Ru from the precursor alone, if its residues can form solids, and its carbon graphite, with no barrier": [0, 0, 0, 0, 0, 0, 0], "C left in broken ligands by its first dose": [0, 0, 0, 0, 0, 0, 0], "at_400_°C_where_the_cycles_give_no_growth": {"left_on_each_nm2": {}}}, "rev-vdW-DF2, if every adsorbate crowds every other": {"50 to 250 °C": "no growth of RuSi, with solid SiO2 favoured", "275 to 350 °C": "self-limited growth, off the film's composition, with solid SiO2 favoured", "375 °C": "self-limited growth, with solid SiO2 favoured", "400 to 475 °C": "self-limited growth", "500 to 650 °C": "self-limited growth, off the film's composition"}, "rev-vdW-DF2, if a metal atom can join or leave the film with one halogen, as at a kink": {"50 to 250 °C": "no growth of RuSi, with solid SiO2 favoured", "275 to 375 °C": "self-limited growth, off the film's composition, with solid SiO2 favoured", "400 to 475 °C": "self-limited growth", "500 to 650 °C": "self-limited growth, off the film's composition"}}, "one_simulated_cycle": {"about": "Cycle 68 of rev-vdW-DF2's simulation at 400 °C, on each nm². Only the largest amounts are given.", "doses": [{"dose": "Ru(acac)2(CO)2", "gases_given_off_less_taken_up": {"H2(g)": 2.7, "CO(g)": 0.83, "Ru(acac)2(CO)2(g)": -0.39, "C2H2(g)": 0.028, "CH3CHO(g)": 0.021}, "left_after_its_purge": {"O*": 2.4, "C2*": 1.7, "C*": 0.36}, "change_in_solids": {"RuSi(s)": 1.2, "Ru2Si3(s)": -0.39}}, {"dose": "SiCl4", "gases_given_off_less_taken_up": {"SiCl4(g)": -2.1, "SiCl2(g)": 1.7, "CO(g)": 0.086, "HCl(g)": 0.016}, "left_after_its_purge": {"O*": 2.3, "Cl*": 1.8, "C2*": 1.7, "SiCl3*": 0.94, "C*": 0.38, "SiCl2*": 0.24}, "change_in_solids": {"RuSi(s)": 1.4, "Ru2Si3(s)": -0.7}}, {"dose": "H2", "gases_given_off_less_taken_up": {"H2(g)": -7.8, "HCl(g)": 5.1, "C2H4(g)": 1.8, "H2O(g)": 1.4, "CH4(g)": 0.073, "C2H2(g)": 0.016}, "left_after_its_purge": {"O*": 0.87}, "change_in_solids": {"RuSi(s)": -2.3, "Ru2Si3(s)": 1.2}}]}, "simulated_window_up_to_400_°C": {"rev-vdW-DF2": "400 °C", "r²SCAN+rVV10": "none", "optB88-vdW": "none", "RPBE": "none", "agreement": "The functionals disagree on whether there is one.", "rev-vdW-DF2, if every adsorbate crowds every other": "400 °C", "rev-vdW-DF2, if the steps whose tops weren't found have no barrier": "400 °C", "rev-vdW-DF2, if a metal atom can join or leave the film with one halogen, as at a kink": "400 °C", "what the precursor's own deposition leaves of each window if its carbon can also become graphite with no barrier": {"rev-vdW-DF2": "400 °C"}, "caveat": "Within rev-vdW-DF2's window, a long dose of the precursor by itself favours solid C. It might go on decomposing on that solid, which the model can't show, so a real window may end far lower.", "solids_within_a_cycle": "At 400 °C rev-vdW-DF2 favours solid C after Ru(acac)2(CO)2, by 1.03 eV an atom; and C after SiCl4, by 1.04 eV an atom. The model keeps such atoms on top, for another dose to remove, so a real film may be less pure, or that solid.", "self-limited growth, without the window's other conditions": {"rev-vdW-DF2": "275 to 400 °C", "r²SCAN+rVV10": "300 to 400 °C", "optB88-vdW": "400 °C", "RPBE": "none"}}}